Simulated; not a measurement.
{"formula": "LiRuCl2F4", "space_group": "P-42_1m", "property": "Mössbauer parameters", "of": {"nucleus": "99Ru"}, "method": {"name": "r²SCAN+rVV10", "program": "dft", "known_error": "In our tests its isomer shifts missed 11 measured ones by 0.06 mm/s on average, of a range of 1.9."}, "notes": ["The parameters are for atoms at rest. Velocities are for the γ ray of 89.4 keV. The coupling is eQVzz, for the excited level's tabulated quadrupole moment Q of +231 mb (Stone, IAEA, INDC(NDS)-0833, 2021).", "The hyperfine field rests on the calculated magnetic order, leaves out its orbital and dipolar parts, which can be as large, and isn't given as a value. In our tests on two oxides, with parallel spins, it was 0.9 and 2.9 times the measured one.", "The isomer shift is against Ru metal, from the density at the nucleus by a straight line that is fitted to the measured shifts of 11 sites. Four of those are complex ions, which we calculated in salts of our own choice. We haven't compared this nucleus's calculated couplings with measured ones.", "The gradients are those of the magnetic state, whose order, uneven filling of the orbitals or slight distortion can give a site a gradient or an asymmetry that the structure's symmetry forbids.", "The gradient at Ru depends on how its open d shell is filled, which spin–orbit coupling, left out here, can change. In our tests on four salts of Fe with nearly degenerate d orbitals, the splittings were mostly 1.6 to 3 times too large.", "Where the asymmetry is near 1, the signs and Vzz's axis say little.", "A range runs over a site's atoms, which the magnetic state makes differ.", "The remaining notes are on the crystal's structure and ground state.", "Without a U, the gap in r²SCAN+rVV10 of a compound with moments on an open d shell can be several times too narrow.", "r²SCAN+rVV10 can choose the wrong magnetic order, or give one to a crystal that really has none."], "caution": "The crystal's structure or ground state is in some doubt; see the notes after the results.", "structure": {"cell": {"a": 4.833, "c": 10.116}, "sites": [["Li", "2c", 0, 0.5, 0.0811], ["Ru", "2c", 0, 0.5, 0.7795], ["Cl", "4e", 0.2315, 0.7315, 0.6272], ["F", "4e", 0.1896, 0.6896, 0.9234], ["F", "4e", 0.225, 0.725, 0.2051]], "relaxed_in": "r²SCAN+rVV10", "starting_structure": "a calculated one, made by putting other elements into a structure from the Materials Project or the Crystallography Open Database and relaxing it with the learned potential PET-OMat"}, "values": {"sites": {"Ru": {"isomer_shift_mm_per_s": -0.03, "quadrupole_coupling_mm_per_s": 0.04, "Vzz_1e21_V_per_m2": {"from": 0.41, "to": 0.51}, "asymmetry": {"from": 0.8, "to": 0.84}, "Vzz_axis": "at right angles to c", "contact_hyperfine_field_T": null}}}, "ground_state": {"method": "r²SCAN+rVV10", "program": "dft", "energy_above_hull_meV_per_atom": 1, "magnetic_order": "antiferromagnetic"}, "notes_on_the_results": {"notes": ["At Ru the calculation gives a contact hyperfine field of size 47.7 T.", "By Löwdin's projections, Ru's d orbitals hold 5.94 electrons, and dxy + dx²−y² − (dxz + dyz)/2 − dz² is −0.11, with z along the axis of Vzz. These counts move charge from anions to cations, so they compare only between sites with like neighbours, and to about 0.03 electron. A positive imbalance makes Vzz more positive, but uneven p orbitals, which aren't counted, often outweigh it.", "The remaining notes are on the crystal's structure and ground state.", "The ground state leaves out spin–orbit coupling, which is strong on Ru, and can change or remove the moments, and with them the order and any gap."]}, "run_times": {"this_property": ["r²SCAN+rVV10 single point with electric field gradients (32 atoms, 90 k-points, spin-polarised): 56 s on 16 vCPUs (Intel Xeon).", "r²SCAN+rVV10 single point (32 atoms, 90 k-points, spin-polarised): 89 s on 16 vCPUs (Intel Xeon).", "Together these used 39 vCPU-minutes."]}}